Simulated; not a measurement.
{"material": "amorphous SiO₂/largely crystalline HfO₂ with an oxide layer of 50% Gd and 50% Yb", "family": "dipole layers between amorphous silica and largely crystalline hafnia", "design": {"dopant": "Gd", "codopant": "Yb", "share": 50}, "added_cations_1e14_per_cm2": {"Gd": 3.63, "Yb": 3.63}, "method": "Learned potentials made this structure. NEP89 quenched the two films, and PET-MAD relaxed them, and then, with every mass set to 25 u, melted the middle of the stack at 5000 K, held it at 3200 K for 4.5 ps, cooled it to 1400 K in 9 ps and then to 100 K, and relaxed it. r²SCAN in VASP at 420 eV (PAW, Γ point, dipole correction) then relaxed it for up to 12 steps, towards 0.12 eV/Å. Atoms tagged 0 stayed where the potentials put them, and those tagged 2 moved as one body. A threshold shift is the vacuum step of a blank, which is the same stack with a layer of HfO₂, less this stack's. The learned potential is poor for open 4f shells, so it melted Y in place of Gd, and only the DFT relaxation tells the two apart. There Gd is trivalent, with its 4f electrons held in the core, so their levels are left out of the gap. The learned potential is poor for open 4f shells, so it melted Lu in place of Yb, and only the DFT relaxation tells the two apart. There Yb is trivalent, with its 4f electrons held in the core, so their levels are left out of the gap. Our DFT code has no PAW file of Eu, Gd or Yb with 4f in the core, so VASP calculated these cells. The undoped ones are our DFT code's.", "check_against_measurements": "This method missed its check: for six elements, differences between mean shifts were 0.32 V off, where 0.25 was allowed and predicting no change gives 0.44. That supports a large change's direction, and not its size. The other quantities are unchecked. Measured with Gd alone, in other stacks: about −0.35 V from a cap of unknown dose, though +0.11 V without the gate's silicon overlayer (Caraveo-Frescas et al., Applied Physics Letters, 2012). No measured shift was compared for Yb.", "limits": "There is no silicon channel, gate metal or fixed charge, and the layer was put at the interface by hand. The potentials have no explicit long-range electrostatics. PET-MAD's energies favour large dipoles more than r²SCAN's do, so it probably exaggerates differences between layers. The slab's free faces can set its gap. The melt's height is fixed by an assumed volume for each oxide, which the added thickness mostly repeats.", "note": "This is one small glass. Its step scatters from glass to glass by 0.6 to 1.2 V, depending on the layer, so only the mean of many is a prediction. A state's shares are of its weight inside VASP's PAW spheres, and another division would give other shares.", "zero_of_the_shifts": "The blank only adds HfO₂ to HfO₂, which should shift nothing, yet its vacuum step lies 0.26 ± 0.05 V from that of the stack with no layer, for an unknown cause. So the zero of these shifts is unsure by about that much, and those from the blank were mostly more negative than the measured ones.", "threshold_shift_of_all_cells_V": {"mean": -0.424, "standard_error": 0.083, "cells": 128, "mean_from_the_stack_with_no_layer": -0.159}, "r2SCAN": {"vacuum_step_hafnia_less_silica_eV": 0.382, "slab_gap_eV": 3.524, "highest_filled_state_shares": {"O": 0.94, "Si": 0.0, "Hf": 0.05, "Yb": 0.01, "Gd": 0.01}, "lowest_empty_state_shares": {"O": 0.5, "Si": 0.42, "Hf": 0.01, "Yb": 0.03, "Gd": 0.04}, "threshold_shift_V": -1.156, "largest_force_left_eV_per_angstrom": 0.281, "dopants": {"Gd": {"effective_coordination_number": 5.25, "oxygen_bond_angstrom": 2.289, "share_of_its_oxygens_on_Si": 0.53, "share_of_its_oxygens_on_Hf": 0.59}, "Yb": {"effective_coordination_number": 4.92, "oxygen_bond_angstrom": 2.185, "share_of_its_oxygens_on_Si": 0.43, "share_of_its_oxygens_on_Hf": 0.57}}, "Si_O_Si_bridges": 39, "oxygens_on_one_Si": 17, "O_O_bonds": 0}, "structure_from_the_learned_potentials": {"cell_angstrom": [10.5, 10.5, 29.0], "elements": "O O O O O O Si O O O O Si O Si O O O O O O Si Si O O O Si O O Si Si O O Si O O O Si Si O O O Si O Si O Si O O O O O Si Si Si O O Si Si O Si O Si O Si O O O Si O O O Si O O O Hf O O O Hf Hf Hf O O O Hf Hf O O O O O O O O O O O Hf O O Hf O Hf O Hf O O Hf Hf O O Hf O O Hf Hf Hf O O O O O Hf Hf Hf O O O O O O Hf O O O Hf Hf O O Hf Hf O O Yb O O Gd O O O O Gd O O Gd O O Yb O O Yb Yb Gd", "tags": "10001101011011010100010001101011110100110100101110011000110110110010001012112222121121221212222111111221211221212112211222212111121221121112221211111111111111111111", "positions_angstrom": [[1.659, 5.45, 15.595], [0.661, 9.747, 8.062], [6.392, 0.08, 5.797], [7.056, 6.276, 7.687], [2.22, 0.998, 12.358], [6.873, 4.411, 9.734], [3.548, 4.322, 8.309], [2.664, 4.056, 17.683], [1.014, 5.761, 5.439], [1.628, 6.678, 9.794], [0.537, 6.452, 20.265], [2.032, 4.522, 5.738], [3.578, 6.83, 11.575], [5.862, 8.706, 9.544], [0.21, 8.219, 5.944], [8.953, 2.328, 9.448], [8.786, 9.761, 6.787], [3.758, 5.323, 9.505], [6.623, 9.384, 8.211], [3.448, 2.837, 8.956], [7.683, 5.137, 8.618], [3.324, 6.78, 9.985], [4.848, 4.446, 7.339], [6.923, 8.059, 5.862], [3.56, 4.6, 5.086], [0.292, 5.822, 9.321], [7.473, 5.728, 11.98], [0.083, 6.417, 7.85], [1.439, 0.064, 9.24], [8.781, 2.547, 7.811], [7.005, 7.688, 10.186], [3.267, 7.08, 14.219], [4.773, 0.365, 15.194], [5.559, 9.869, 10.576], [0.452, 0.403, 5.684], [2.82, 9.094, 12.577], [10.4, 6.648, 6.24], [6.131, 1.59, 6.364], [0.398, 4.235, 9.678], [7.961, 1.341, 12.617], [1.228, 3.154, 5.289], [3.181, 5.604, 15.024], [7.602, 1.926, 6.924], [0.953, 1.858, 6.25], [1.28, 9.696, 10.59], [5.069, 4.354, 5.733], [9.049, 6.071, 9.755], [4.396, 7.848, 9.307], [10.285, 2.694, 11.807], [2.431, 1.623, 6.859], [10.278, 2.245, 7.304], [1.56, 10.055, 12.153], [10.404, 2.701, 10.211], [3.51, 1.493, 8.052], [5.62, 2.829, 5.412], [5.017, 1.381, 7.518], [8.582, 8.779, 17.583], [8.084, 6.815, 10.999], [8.871, 6.285, 5.754], [2.737, 7.477, 12.767], [0.924, 1.561, 9.614], [7.275, 6.494, 6.095], [9.155, 7.707, 11.89], [10.34, 7.942, 13.004], [2.263, 4.556, 7.35], [8.531, 4.134, 7.679], [5.1, 2.384, 12.046], [10.399, 9.663, 6.616], [6.222, 5.468, 5.34], [3.064, 0.186, 8.861], [0.24, 9.55, 12.988], [7.186, 9.444, 6.676], [2.167, 1.324, 17.998], [4.048, 10.207, 23.902], [9.886, 5.085, 16.749], [0.882, 3.768, 16.787], [9.284, 2.561, 21.9], [7.544, 7.767, 23.856], [7.55, 10.21, 23.904], [5.796, 3.808, 23.484], [5.869, 2.846, 19.619], [7.547, 1.15, 22.379], [2.147, 6.759, 18.047], [7.462, 1.517, 20.307], [4.046, 2.514, 23.851], [0.654, 0.062, 18.584], [4.051, 6.395, 22.378], [9.297, 0.031, 22.09], [5.863, 1.508, 18.03], [4.045, 4.958, 23.91], [7.507, 9.328, 16.53], [2.29, 2.554, 21.899], [0.551, 4.954, 23.914], [9.292, 7.808, 21.899], [5.799, 0.032, 22.087], [0.676, 2.764, 14.943], [7.974, 8.964, 19.108], [3.563, 1.393, 15.133], [9.224, 2.412, 19.752], [7.918, 3.891, 19.384], [10.138, 9.224, 17.212], [5.8, 9.06, 23.476], [5.793, 2.558, 21.896], [4.121, 5.43, 18.292], [7.546, 4.959, 23.914], [7.652, 1.267, 16.83], [5.069, 9.568, 19.447], [0.541, 2.512, 23.855], [9.294, 3.809, 23.489], [5.965, 7.922, 19.756], [5.799, 5.279, 22.094], [0.256, 3.361, 18.681], [7.547, 6.398, 22.384], [4.039, 6.826, 20.114], [2.485, 9.465, 18.684], [2.301, 9.056, 23.477], [0.551, 6.392, 22.382], [4.081, 0.296, 18.326], [8.214, 3.864, 13.674], [2.306, 7.804, 21.892], [7.54, 2.516, 23.857], [4.054, 7.765, 23.85], [9.299, 5.282, 22.102], [2.143, 7.781, 19.722], [4.047, 1.146, 22.377], [9.338, 2.31, 13.723], [8.027, 3.144, 16.632], [7.564, 6.628, 20.302], [0.523, 1.268, 20.252], [0.556, 7.763, 23.848], [8.837, 0.924, 15.134], [2.299, 5.276, 22.092], [9.298, 9.061, 23.482], [4.086, 1.488, 20.045], [9.258, 1.028, 18.194], [0.549, 10.203, 23.907], [7.795, 4.859, 17.508], [9.352, 7.501, 19.9], [4.15, 4.067, 19.851], [2.295, 0.028, 22.088], [0.546, 1.144, 22.381], [2.297, 3.808, 23.484], [5.851, 4.348, 18.062], [5.8, 7.807, 21.892], [2.53, 2.589, 13.87], [3.456, 4.414, 14.01], [4.566, 9.784, 16.416], [7.4, 10.117, 13.992], [5.09, 10.145, 13.746], [9.867, 7.434, 14.453], [4.244, 5.932, 16.187], [5.611, 7.054, 18.055], [6.944, 3.314, 11.773], [7.078, 5.968, 16.014], [6.854, 7.957, 14.169], [0.431, 7.003, 16.57], [6.254, 1.027, 15.363], [1.162, 7.104, 12.581], [4.466, 0.47, 11.915], [8.957, 7.135, 17.799], [0.308, 8.948, 19.81], [5.681, 7.672, 15.98], [2.336, 2.858, 19.603], [8.012, 6.119, 14.134]]}, "structure_after_r2SCAN": {"cell_angstrom": [10.5, 10.5, 29.0], "elements": "O O O O O O Si O O O O Si O Si O O O O O O Si Si O O O Si O O Si Si O O Si O O O Si Si O O O Si O Si O Si O O O O O Si Si Si O O Si Si O Si O Si O Si O O O Si O O O Si O O O Hf O O O Hf Hf Hf O O O Hf Hf O O O O O O O O O O O Hf O O Hf O Hf O Hf O O Hf Hf O O Hf O O Hf Hf Hf O O O O O Hf Hf Hf O O O O O O Hf O O O Hf Hf O O Hf Hf O O Yb O O Gd O O O O Gd O O Gd O O Yb O O Yb Yb Gd", "tags": "10001101011011010100010001101011110100110100101110011000110110110010001012112222121121221212222111111221211221212112211222212111121221121112221211111111111111111111", "positions_angstrom": [[1.591, 5.64, 15.434], [0.661, 9.747, 8.062], [6.392, 0.08, 5.797], [7.056, 6.276, 7.687], [2.173, 1.118, 12.176], [6.856, 4.407, 9.719], [3.548, 4.322, 8.309], [2.524, 4.29, 17.546], [1.014, 5.761, 5.439], [1.604, 6.701, 9.792], [0.424, 6.702, 20.093], [2.032, 4.522, 5.738], [3.566, 6.967, 11.536], [5.822, 8.733, 9.531], [0.21, 8.219, 5.944], [8.965, 2.324, 9.436], [8.786, 9.761, 6.787], [3.716, 5.344, 9.499], [6.623, 9.384, 8.211], [3.448, 2.837, 8.956], [7.683, 5.137, 8.618], [3.298, 6.821, 9.956], [4.848, 4.446, 7.339], [6.923, 8.059, 5.862], [3.56, 4.6, 5.086], [0.268, 5.841, 9.327], [7.51, 5.775, 11.97], [0.083, 6.417, 7.85], [1.436, 0.079, 9.223], [8.781, 2.547, 7.811], [6.959, 7.719, 10.173], [3.277, 7.292, 14.185], [4.72, 0.56, 15.075], [5.482, 9.91, 10.535], [0.452, 0.403, 5.684], [2.796, 9.258, 12.544], [10.4, 6.648, 6.24], [6.131, 1.59, 6.364], [0.378, 4.254, 9.659], [7.934, 1.464, 12.543], [1.228, 3.154, 5.289], [3.126, 5.768, 14.913], [7.602, 1.926, 6.924], [0.953, 1.858, 6.25], [1.245, 9.697, 10.548], [5.069, 4.354, 5.733], [9.01, 6.091, 9.722], [4.372, 7.864, 9.239], [10.344, 2.737, 11.786], [2.431, 1.623, 6.859], [10.278, 2.245, 7.304], [1.513, 10.177, 12.078], [10.41, 2.716, 10.191], [3.51, 1.493, 8.052], [5.62, 2.829, 5.412], [5.017, 1.381, 7.518], [8.487, 8.984, 17.414], [8.062, 6.877, 10.983], [8.871, 6.285, 5.754], [2.734, 7.639, 12.723], [0.933, 1.582, 9.572], [7.275, 6.494, 6.095], [9.174, 7.801, 11.78], [10.31, 8.094, 12.922], [2.263, 4.556, 7.35], [8.531, 4.134, 7.679], [4.89, 2.481, 12.076], [10.399, 9.663, 6.616], [6.222, 5.468, 5.34], [3.064, 0.186, 8.861], [0.185, 9.711, 12.907], [7.186, 9.444, 6.676], [2.066, 1.53, 17.839], [3.937, 10.437, 23.734], [9.77, 5.293, 16.486], [0.794, 3.974, 16.602], [9.173, 2.79, 21.732], [7.433, 7.997, 23.688], [7.439, 10.439, 23.736], [5.684, 4.038, 23.316], [5.741, 3.07, 19.503], [7.436, 1.379, 22.211], [2.129, 6.989, 17.917], [7.355, 1.759, 20.14], [3.935, 2.744, 23.683], [0.553, 0.289, 18.432], [3.939, 6.624, 22.21], [9.186, 0.26, 21.922], [5.745, 1.748, 17.905], [3.934, 5.187, 23.742], [7.406, 9.506, 16.35], [2.179, 2.784, 21.731], [0.439, 5.184, 23.746], [9.181, 8.038, 21.73], [5.688, 0.261, 21.919], [0.664, 2.952, 14.752], [7.884, 9.19, 18.931], [3.516, 1.559, 14.793], [9.12, 2.632, 19.603], [7.863, 4.147, 19.307], [10.043, 9.445, 17.058], [5.689, 9.289, 23.308], [5.682, 2.787, 21.728], [4.009, 5.643, 18.179], [7.434, 5.189, 23.746], [7.529, 1.513, 16.754], [4.987, 9.794, 19.326], [0.429, 2.742, 23.686], [9.183, 4.039, 23.32], [5.834, 8.126, 19.602], [5.688, 5.508, 21.926], [0.116, 3.556, 18.451], [7.436, 6.627, 22.216], [3.939, 7.053, 19.979], [2.387, 9.701, 18.59], [2.19, 9.286, 23.309], [0.44, 6.621, 22.214], [3.983, 0.503, 18.218], [8.161, 3.927, 13.659], [2.195, 8.033, 21.724], [7.429, 2.746, 23.689], [3.943, 7.995, 23.682], [9.188, 5.512, 21.934], [2.045, 8.012, 19.59], [3.936, 1.375, 22.208], [9.323, 2.418, 13.676], [7.908, 3.372, 16.602], [7.454, 6.88, 20.139], [0.419, 1.507, 20.083], [0.445, 7.992, 23.68], [8.787, 1.132, 15.104], [2.188, 5.506, 21.924], [9.187, 9.29, 23.314], [3.977, 1.724, 19.903], [9.137, 1.224, 18.069], [0.437, 10.433, 23.739], [7.705, 5.091, 17.472], [9.242, 7.756, 19.752], [4.003, 4.288, 19.71], [2.184, 0.258, 21.92], [0.435, 1.374, 22.213], [2.185, 4.037, 23.316], [5.775, 4.588, 18.018], [5.689, 8.036, 21.724], [2.509, 2.818, 13.566], [3.408, 4.661, 13.807], [4.445, 10.056, 16.335], [7.402, 10.201, 13.972], [5.1, 10.184, 13.725], [9.837, 7.653, 14.38], [4.191, 6.021, 16.08], [5.454, 7.293, 17.895], [6.818, 3.377, 11.822], [6.939, 6.13, 15.963], [6.86, 8.021, 14.067], [0.387, 7.229, 16.489], [6.19, 1.248, 15.242], [1.158, 7.272, 12.543], [4.401, 0.503, 11.922], [8.858, 7.336, 17.648], [0.208, 9.176, 19.642], [5.57, 7.801, 15.812], [2.205, 3.07, 19.435], [8.057, 6.184, 14.174]]}, "run_times": ["melt and quench of 2 cells with the learned potential PET-MAD, 64 runs (164 atoms): 2,868 to 4,470 s each on 4 vCPUs (AMD EPYC, Intel Xeon).", "r²SCAN relaxation in VASP, 128 runs (164 atoms): 917 to 5,126 s each on 16 vCPUs (AMD EPYC, Intel Xeon).", "HSE06 single point in VASP, 4 runs (164 atoms): 1,371 to 2,022 s each on 16 vCPUs (AMD EPYC, Intel Xeon)."]}